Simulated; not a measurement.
{"formula": "SrPd", "space_group": "P6_3/mmc", "property": "optical response and colour of a metal", "method": {"name": "r²SCAN", "program": "dft", "known_error": "In our tests on 21 metals, its reflectance near 633 nm missed the measured one by 4 percentage points in the median, but by 19 to 28 in copper, TiN and AuAl₂, and in an earlier test by 38 in VN."}, "notes": ["The spectrum is that of independent particles, without local fields or spin–orbit coupling. The free electrons' damping isn't calculated, but taken as 0.1 eV. The transitions between bands are smeared by 0.1 eV, and their lifetimes, which would smooth peaks and dips, are left out.", "A reflectance is a flat surface's at normal incidence, and the colour is that of its mirror reflection in daylight. They and ε are means over polarisations. The film is free-standing and has that mean ε, and the sunlight is AM1.5G. The sphere is far smaller than the wavelength, and a value for a range is a mean over photon energy.", "The lowest plasmon is taken as the first energy at which ε₁ rises through zero with an ε₂ under 2, or under 5 if that zero is sharp. The strongest peak of energy loss can lie far higher."], "structure": {"cell": {"a": 4.855, "c": 5.499}, "sites": [["Sr", "2c", "1/3", "2/3", 0.25], ["Pd", "2a", 0, 0, 0]], "relaxed_in": "r²SCAN", "starting_structure": "a calculated one from the Alexandria database"}, "values": {"unscreened_plasma_energy_of_free_electrons_eV": 3.16, "least_unscreened_plasma_energy_over_polarisations_eV": 2.51, "polarisation_of_plasmon_and_onset": "along c", "lowest_plasmon_eV": 5.99, "interband_onset_eV": null, "reflectance_percent": {"450 nm": 38, "550 nm": 40, "633 nm": 38, "650 nm": 38}, "permittivity_at_633_nm": {"ε1": 3.0, "ε2": 5.6}, "interband_ε2": {"0.5 eV": 54, "0.75 eV": 24, "1 eV": 11, "1.25 eV": 7.8, "1.5 eV": 7.9, "2 eV": 5.9, "3 eV": 6.9, "5 eV": 4.2}, "colour_CIELAB": {"L*": 69, "a*": -4, "b*": 1, "C*": 4}, "sunlight_absorbed_by_an_opaque_piece_percent": 51, "daylight_through_a_10_nm_film_percent": 44, "width_of_hyperbolic_range_eV": 0.0, "absorption_of_a_small_sphere_in_water_um2_per_um3": {"400 to 700 nm": 26, "700 to 1350 nm": 9.6}, "mean_interband_ε2_from_800_to_2500_nm": 17}, "ground_state": {"method": "r²SCAN", "program": "dft", "energy_above_hull_meV_per_atom": 16, "magnetic_order": "none"}, "notes_on_the_results": {"notes": ["The free electrons' plasma energy is 3.16 eV (2.5 across c and 4.2 along c). The plasmon is given for light polarised along c, where the crystal conducts best. That polarisation's ε₁ first rises through zero at 2.60 eV, but with an ε₂ of 5.9 that is too damped to count as a plasmon. The lowest zero that is sharp, or has little loss, is the plasmon at 5.99 eV. By axis, the lowest plasmons are: 6.06 eV (a zero at 1.06 eV is too damped) across c and 5.99 eV (a zero at 2.60 eV is too damped) along c.", "Up to 8 eV, the mean ε₂ of the transitions between bands has local peaks of 11 at 2.4 eV, 9.0 at 4.4 eV and 3.4 at 7.6 eV. For light polarised along c, the ε₂ of the transitions between bands is already over 1 at 0.3 eV, the lowest energy that is looked at, so no onset is given. A clear window, in which it stays under 1 just above the plasmon, is looked for only where the plasmon lies under 5 eV.", "At 633 nm, by axis, ε is 6.5 + 6.2i across c and −4.1 + 4.3i along c. Depending on the polarisation, it reflects 28% across c and 56% along c, a contrast of 28 points.", "The absorption of a small sphere of it in water has no strong, clear peak between 0.5 and 5 eV, but rises to 122 μm² per μm³ by 5 eV. The sphere's plasmon needs ε₁ near −3.5 and a small ε₂.", "From 1.06 eV to 2.54 eV, ε₁ is negative for one polarisation and positive for another, and that is the widest of several such stretches. But to count as hyperbolic it has to be larger in size than ε₂ in both, and no such range is 0.05 eV wide. Within that stretch it comes nearest at 1.94 eV, where ε is 6.1 + 6.1i across c and −4.3 + 4.3i along c.", "The remaining notes are on the crystal's structure and ground state.", "The crystal lies 16 meV per atom above another structure of this formula, one from the Materials Project in space group Cmcm."]}, "run_times": {"this_property": ["r²SCAN single point with independent-particle optics (4 atoms, 648 k-points, 81 bands, k·p interpolation between the k-points): 47 s on 4 vCPUs (Intel Xeon)."]}}